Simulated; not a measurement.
{"fragment": "Si3H8", "formula": "Si3H8", "covered_by": "Br*, 10 in the cell, or 7.4 a nm²", "face": "Mo₃Si(110)", "about": "Part of a network of reactions for the thermal atomic layer deposition of Mo3Si on itself. The slab was cut from the crystal at rev-vdW-DF2's lattice (a = 4.891 Å), and is 6.7 Å thick, with its lowest 44% of atoms held and Si outermost. In rev-vdW-DF2 it had the lowest surface energy of 15 endings of 5 low-index faces that aren't polar, each in its smallest cell, at chemical potentials midway between those of the film's equilibria with its two neighbouring solids. In rev-vdW-DF2's tests of this slab with Cl, CO and an adatom, a finer k-mesh than the energies' moved an energy of adsorption by up to 0.008 eV (0.5%), a wider cell (where the site was the same) by 0.005 eV (0.3%), and more held layers by 0.05 eV (3.1%), where the percentages are of those energies' mean size.", "method": "Plane-wave PAW DFT in our DFT code. rev-vdW-DF2 made the structures and vibrations, from starts that learned potentials proposed, and r²SCAN+rVV10, optB88-vdW and RPBE are single points on those structures. optB88-vdW is close kin to rev-vdW-DF2, so their agreement shows little. RPBE has no dispersion, so it binds large fragments too weakly, to the slab and to each other. A star marks what is adsorbed. Energies are electronic, with no zero-point energy unless they say so. PET-MAD ran with D3 dispersion. The slab is Mo48Si24, with its lowest 32 atoms held, in a cell of 1.35 nm² by 27.5 Å, with a dipole correction. Its k-mesh is 2×2 shifted for structures and 3×3 shifted for energies, which are extrapolated from a Gaussian smearing of 0.2 eV. Each energy had a search for lower electronic states. rev-vdW-DF2's also tested for a magnet, and the other methods have spin only where it found one. In a bond or a structure the slab's atoms are marked (s) and the layer's (l), and z is from the slab's highest atom under the layer alone. Atoms count as bonded within 1.22 times the sum of their covalent radii plus 0.1 Å, and hollows of different stacking aren't told apart. Wavenumbers are with the slab held still, so by the reduced mass the stretch of a bond to one of its atoms is too low, by up to about half where that atom is much the lighter. The layer is held still too, so the stretch of a heavy atom's bond to one of its light atoms can be several times too low. The layer's copies are spectators, and whatever the equation names is added to them. Every structure has that same count, which stay whole on the slab but are arranged anew, and its energy is taken against the layer alone, as its own search arranged it, which needn't be the lowest way. What is added can squeeze the spectators into the rest of a small cell, which can cost more than on a wide face at this coverage. Only a metal atom that is added, bare or in a complex, may bond to spectators, and not if one of its ligands is their like. Any other bond to one counts as another species, and so as another step. Whether such a layer would form, or last at a process's temperature, isn't tested here.", "the_layer_alone_in_rev-vdW-DF2": {"copies_by_their_bonds": {"Br to 1 Mo and 1 Si": 6, "Br to 1 Mo": 2, "Br to 1 Si": 2}}, "known_errors": ["Against 9 binding energies of H, O and small molecules on Ru, Rh and Ir, derived from measurements, the mean absolute error was 0.33 eV (29% of the mean size) in rev-vdW-DF2, 0.49 (43%) in r²SCAN+rVV10, 0.33 (29%) in optB88-vdW and 0.29 (25%) in RPBE. In rev-vdW-DF2, all of them were too strong. RPBE's error is mostly that of NH₃ and two alkanes, which it binds too weakly or not at all. In rev-vdW-DF2, 7 differences between them of over 0.2 eV (0.61 on average) were 25% off, and 100% had the right sign. So rev-vdW-DF2 missed our pass mark (0.2 eV and 25%, with differences under 50% off and 85% right in sign). Trends between faces are barely tested. No measured case had a halogen, a precursor or a large ligand, or was on Mo or a compound.", "That check is of clean faces. Among spectators only two values were checked, water's binding among O on Ru and CO's barrier to burning among O on Rh (with 0.44 of a layer, against the measured 0.5), and the mean absolute error was 0.18 eV (20% of the mean size) in rev-vdW-DF2, 0.33 (37%) in r²SCAN+rVV10, 0.18 (21%) in optB88-vdW and 0.27 (30%) in RPBE. These are too few for a pass.", "A lower arrangement may exist. A fragment that is no step's reactant has seldom had such a start.", "Of 161 random states and tops on covered faces, a search twice as long from another seed found one lower by over 0.1 eV for 29 (18%), by 1.12 eV at most, and only a higher one for 25. It found one for 1 of the 2 that had none.", "In 14 random cases with no spin in the narrower cells, VASP's r²SCAN+rVV10 gave the saddles' heights over their two ends within 0.008 eV of this program's on average (1.0% of their mean size), and 0.04 eV at worst."], "search": "The learned potential PET-MAD relaxed 56 starts, and then 48 changes to the lowest. The starts brought the free molecule down onto the layer or into a hole in it, or took its poses from the clean face, so a lower form may lie behind a barrier. Some were set aside, as it bonded to a spectator (4 starts); a spectator rose out of contact with the slab (2 starts); it broke up (2 starts). Another learned potential relaxed the lowest again. DFT relaxed 5 of the proposed structures.", "reaction": "Si3H8(g) → Si3H8*", "its_energy_eV": {"covered": {"rev-vdW-DF2": -0.39, "r²SCAN+rVV10": -0.4, "optB88-vdW": -0.53, "RPBE": 0.24, "range": "0.77 eV, 197% of their mean size (0.14 eV without RPBE)", "signs": "differ, but only by RPBE's"}, "clean": {"rev-vdW-DF2": -2.16, "r²SCAN+rVV10": -2.26, "optB88-vdW": -1.95, "RPBE": -0.95}}, "rise_from_the_clean_face_eV": {"rev-vdW-DF2": 1.77, "r²SCAN+rVV10": 1.86, "optB88-vdW": 1.42, "RPBE": 1.19, "range": "0.67 eV, 43% of their mean size (0.44 eV without RPBE)", "signs": "agree"}, "entrance": {"about": "A rough estimate of what it costs to get through the layer. PET-MAD pressed the molecule through the layer onto the slab and lifted it off in several ways, and DFT relaxed only the highest point of the lowest one or two, with the height of its centre held and springs that keep its bonds from stretching far, which can raise it. A point whose layer then moved by over 0.8 Å is passed over, so the easiest way in may be lower. It lay 1.8 Å from the slab. That is no saddle, it includes any rearranging of the layer, and the factor has no entropy. The layer moved by up to 0.3 Å in that relaxation, so a point further in may lie higher.", "above_the_free_molecule_eV": {"rev-vdW-DF2": 0.67, "r²SCAN+rVV10": 0.79, "optB88-vdW": 0.71, "RPBE": 2.41, "range": "1.74 eV, 152% of their mean size (0.12 eV without RPBE)", "signs": "agree"}, "°C": [200, 300, 400], "log10_Boltzmann_factor": {"rev-vdW-DF2": [-7.2, -5.9, -5.0], "r²SCAN+rVV10": [-8.4, -6.9, -5.9], "optB88-vdW": [-7.6, -6.2, -5.3], "RPBE": [-25.6, -21.2, -18.0], "range": [18.4, 15.3, 13.0], "range_without_RPBE": [1.2, 1.0, 0.9]}}, "in_rev-vdW-DF2": {"bonded": "it lies clear of the slab", "bonded_on_the_clean_face": "Si to 1 Mo; H to 1 Mo (×3); Si to 2 Mo and 2 Si", "bonds_to_the_slab_Å": "none, and the nearest contact is 3.88 Å", "own_bonds_Å": {"Si1–H2": 1.49, "Si1–H3": 1.5, "Si1–H4": 1.5, "Si1–Si5": 2.35, "Si5–H6": 1.5, "Si5–H7": 1.5, "Si5–Si8": 2.35, "Si8–H9": 1.49, "Si8–H10": 1.49, "Si8–H11": 1.5}, "bader_charge_e": 0.0, "bader_charges_e": {"Si1": 1.93, "Si5": 1.28, "Si8": 1.94}, "work_function_eV": {"the_layer_alone": 5.41, "with_it": 5.4}, "wavenumbers_cm-1": "31 36 44 49 53 82 104 118 170 323 376 404 424 446 549 572 678 680 841 857 897 911 914 918 922 2128 2137 2139 2143 2149 2152 2154 2157", "to_the_nearest_spectators_Å": ["H4–Br(l) 3.01", "Si1–Br(l) 3.85", "H11–Br(l) 3.87"], "structure_Å": "Si1 0.00 0.00 4.77; H2 -1.43 0.44 4.76; H3 0.76 0.86 5.74; H4 0.57 0.22 3.41; Si5 0.23 -2.25 5.39; H6 -0.31 -2.45 6.77; H7 -0.55 -3.13 4.46; Si8 2.51 -2.85 5.38; H9 3.18 -2.21 6.55; H10 2.69 -4.33 5.47; H11 3.17 -2.36 4.13; Br(l) 3.03 -0.20 1.73; Br(l) -2.14 -1.38 1.89; Br(l) 6.32 -2.35 1.89"}, "notes": ["Si3H8* is bound differently on the clean face (Si to 1 Mo; H to 1 Mo (×3); Si to 2 Mo and 2 Si), so the two faces' values are of unlike states."], "doubts": ["Some of these results are doubtful; see the notes after them."], "notes_on_the_results": {"doubts": ["On PET-MAD 7 of 56 starts of Si3H8* broke up, so it may split where it reaches the slab, as most of those starts put it in a ready hole in the layer. Its state is only the lowest that stayed whole.", "On PET-MAD 9 of 48 starts of Si3H8* on the clean face broke up, so it may split as it lands. Its state is only the lowest that stayed whole."]}, "run_times": ["a search for a fragment's layers with the learned potential PET-MAD (92 atoms): 2,892 s on 16 vCPUs (AMD EPYC).", "anneals by molecular dynamics, and relaxations with a learned potential, and not DFT (82 atoms): 86 s on one shared H100.", "relaxations with a learned potential, and not DFT, 2 runs (82 to 93 atoms): 1 to 2 s each on one shared H100.", "rev-vdW-DF2 relaxation of a slab in our DFT code, 10 runs (82 to 93 atoms): 55 to 460 s each on 16 vCPUs (AMD EPYC, Intel Xeon).", "rev-vdW-DF2 single point on a slab in our DFT code, with a search for lower electronic states, 7 runs (82 to 93 atoms): 21 to 464 s each on 16 vCPUs (AMD EPYC, Intel Xeon).", "a search for a fragment's poses with the learned potential PET-MAD (83 atoms): 602 s on 16 vCPUs (AMD EPYC).", "a search for a fragment's poses among spectators with the learned potential PET-MAD (93 atoms): 1,119 s on 16 vCPUs (AMD EPYC).", "r²SCAN+rVV10 single point on a slab in our DFT code, with a search for lower electronic states, 4 runs (82 to 93 atoms): 125 to 192 s each on 16 vCPUs (AMD EPYC).", "optB88-vdW single point on a slab in our DFT code, with a search for lower electronic states, 4 runs (82 to 93 atoms): 44 to 193 s each on 16 vCPUs (AMD EPYC, Intel Xeon).", "RPBE single point on a slab in our DFT code, with a search for lower electronic states, 4 runs (82 to 93 atoms): 39 to 105 s each on 16 vCPUs (AMD EPYC, Intel Xeon).", "rev-vdW-DF2 force constants of an adsorbate by finite differences in our DFT code, 2 runs (93 atoms): 697 to 2,027 s each on 16 vCPUs (AMD EPYC, Intel Xeon).", "rev-vdW-DF2 relaxation with a molecule's height held in our DFT code, with the learned potential PET-MAD choosing the steps, 2 runs (93 atoms): 74 to 82 s each on 16 vCPUs (AMD EPYC)."]}